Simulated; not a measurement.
{"series": "cyclo[C(CH2CH3)(SiH)CHCHCHCH]* → cyclo[C(CH2CH3)(Si)CHCHCHCH]* + H*, on the clean faces of conductors", "what_changes": "the face", "about": "These values are gathered from the members' own records, and the series may have further members that aren't given here. A pair of members is compared in the methods that have both. The methods disagree on it if two put it in opposite orders, each by more than any stated margin, and it's otherwise too close to tell if one is within that margin. Signs are counted likewise. A percentage is null where the mean size is within the margin. Agreement between methods doesn't show that they're right.", "quantities": [{"quantity": "the reaction's energy, in eV", "methods_and_checks": ["Plane-wave PAW DFT. rev-vdW-DF2 made the structures and vibrations, from starts that learned potentials proposed, and r²SCAN+rVV10, optB88-vdW and RPBE are single points on those structures. optB88-vdW is close kin to rev-vdW-DF2, so their agreement shows little, and RPBE has no dispersion, so it binds large fragments too weakly. A star marks what is adsorbed. Each fragment is alone in its cell on a clean face, where a film that grows is crowded and rough. Energies are electronic, with no zero-point energy unless they say so. Against 9 binding energies of H, O and small molecules on Ru, Rh and Ir, derived from measurements, the mean absolute error was 0.33 eV (29% of the mean size) in rev-vdW-DF2, 0.49 (43%) in r²SCAN+rVV10, 0.33 (29%) in optB88-vdW and 0.29 (25%) in RPBE. In rev-vdW-DF2, all of them were too strong. RPBE's error is mostly that of NH₃ and two alkanes, which it binds too weakly or not at all. In rev-vdW-DF2, 7 differences between them of over 0.2 eV (0.61 on average) were 25% off, and 100% had the right sign. So rev-vdW-DF2 missed our pass mark (0.2 eV and 25%, with differences under 50% off and 85% right in sign). Trends between faces are barely tested. No measured case had a halogen, a precursor or a large ligand, or was on Mo or a compound."], "members": [{"member": "CoSi₂(110)", "rev-vdW-DF2": -0.07, "r²SCAN+rVV10": -0.23, "optB88-vdW": 0.14, "RPBE": -0.37}, {"member": "CoSi₂(111)", "rev-vdW-DF2": -0.2, "r²SCAN+rVV10": -0.43, "optB88-vdW": -0.04, "RPBE": -0.46}, {"member": "CsCl-type RuSi(110)", "rev-vdW-DF2": 0.29, "r²SCAN+rVV10": 0.34, "optB88-vdW": 0.34, "RPBE": 0.37}, {"member": "IrSi(011)", "rev-vdW-DF2": 0.16, "r²SCAN+rVV10": 0.22, "optB88-vdW": 0.13, "RPBE": -0.02}, {"member": "NiSi(010)", "rev-vdW-DF2": -0.03, "r²SCAN+rVV10": -0.1, "optB88-vdW": 0.02, "RPBE": 0.02}, {"member": "NiSi(111)", "note": "cyclo[C(CH2CH3)(SiH)CHCHCHCH]* moves an atom of the slab by 1.12 Å, so it doesn't simply lie on the face as that was cut.", "rev-vdW-DF2": -0.49, "r²SCAN+rVV10": -0.64, "optB88-vdW": -0.44, "RPBE": -0.32}, {"member": "NiSi₂(111)", "rev-vdW-DF2": 0.13, "r²SCAN+rVV10": 0.09, "optB88-vdW": 0.11, "RPBE": 0.12}, {"member": "δ-Ni₂Si(100)", "rev-vdW-DF2": -0.18, "r²SCAN+rVV10": -0.2, "optB88-vdW": -0.16, "RPBE": -0.21}], "agreement": {"margin": 0.05, "all methods but RPBE": {"on_each_member's_sign": {"agree": 5, "disagree": 1, "too_close_to_tell": 2}, "on_each_pair's_order": {"agree": 22, "disagree": 2, "too_close_to_tell": 4}}, "all methods": {"on_each_member's_sign": {"agree": 4, "disagree": 1, "too_close_to_tell": 3}, "on_each_pair's_order": {"agree": 19, "disagree": 5, "too_close_to_tell": 4}}, "r²SCAN+rVV10 against rev-vdW-DF2": {"on_each_member's_sign": {"agree": 7, "disagree": 0, "too_close_to_tell": 1}, "on_each_pair's_order": {"agree": 24, "disagree": 0, "too_close_to_tell": 4}, "mean_difference": -0.07, "mean_absolute_difference_as_percent_of_the_mean_size": 50.3, "mean_absolute_difference_in_changes_between_members_as_percent_of_their_mean_size": 42.5}, "optB88-vdW against rev-vdW-DF2": {"on_each_member's_sign": {"agree": 5, "disagree": 1, "too_close_to_tell": 2}, "on_each_pair's_order": {"agree": 23, "disagree": 0, "too_close_to_tell": 5}, "mean_difference": 0.0613, "mean_absolute_difference_as_percent_of_the_mean_size": 38.1, "mean_absolute_difference_in_changes_between_members_as_percent_of_their_mean_size": 32.4}, "RPBE against rev-vdW-DF2": {"on_each_member's_sign": {"agree": 6, "disagree": 0, "too_close_to_tell": 2}, "on_each_pair's_order": {"agree": 21, "disagree": 2, "too_close_to_tell": 5}, "mean_difference": -0.06, "mean_absolute_difference_as_percent_of_the_mean_size": 69.7, "mean_absolute_difference_in_changes_between_members_as_percent_of_their_mean_size": 69.3}}}, {"quantity": "the barrier, as the rise from the reactants to the highest of them, the top and the products, in eV", "methods_and_checks": ["Plane-wave PAW DFT. rev-vdW-DF2 made the structures and vibrations, from starts that learned potentials proposed, and r²SCAN+rVV10, optB88-vdW and RPBE are single points on those structures. optB88-vdW is close kin to rev-vdW-DF2, so their agreement shows little, and RPBE has no dispersion, so it binds large fragments too weakly. A star marks what is adsorbed. Each fragment is alone in its cell on a clean face, where a film that grows is crowded and rough. Energies are electronic, with no zero-point energy unless they say so. Against 15 barriers of small molecules on Ru, Rh, Ir and NiAl, derived from measurements (three are those of functionals that match molecular beams, one of them RPBE), the mean absolute error was 0.41 eV (46% of the mean size) in rev-vdW-DF2, 0.50 (55%) in r²SCAN+rVV10, 0.35 (39%) in optB88-vdW and 0.16 (18%) in RPBE. On average rev-vdW-DF2 put the 7 from the gas 0.56 eV (77%) too low, the 5 splittings on the surface 0.29 eV (31%) too low and the 3 recombinations 0.28 eV (22%) too high. In rev-vdW-DF2, 29 differences between them of over 0.2 eV (0.87 on average) were 58% off, and 86% had the right sign. So rev-vdW-DF2 missed our pass mark (0.2 eV and 25%, with differences under 50% off and 85% right in sign). RPBE met it. Trends between faces are barely tested. No measured case had a halogen, a precursor or a large ligand, or was on Mo or a silicide."], "members": [{"member": "CoSi₂(110)", "rev-vdW-DF2": 0.54, "r²SCAN+rVV10": 0.46, "optB88-vdW": 0.62, "RPBE": 0.0}, {"member": "CoSi₂(111)", "r²SCAN+rVV10": 0.95, "optB88-vdW": 1.07, "RPBE": 0.84}, {"member": "CsCl-type RuSi(110)", "rev-vdW-DF2": 0.6, "r²SCAN+rVV10": 0.71, "optB88-vdW": 0.69, "RPBE": 0.71}, {"member": "IrSi(011)", "rev-vdW-DF2": 0.28, "r²SCAN+rVV10": 0.38, "optB88-vdW": 0.24, "RPBE": 0.1}, {"member": "NiSi(010)", "rev-vdW-DF2": 0.41, "r²SCAN+rVV10": 0.43, "optB88-vdW": 0.51, "RPBE": 0.46}, {"member": "NiSi(111)", "note": "cyclo[C(CH2CH3)(SiH)CHCHCHCH]* moves an atom of the slab by 1.12 Å, so it doesn't simply lie on the face as that was cut.", "rev-vdW-DF2": 0.64, "r²SCAN+rVV10": 0.68, "optB88-vdW": 0.64, "RPBE": 0.69}, {"member": "NiSi₂(111)", "r²SCAN+rVV10": 1.04, "optB88-vdW": 1.04, "RPBE": 0.79}, {"member": "δ-Ni₂Si(100)", "rev-vdW-DF2": 0.03, "r²SCAN+rVV10": 0.05, "optB88-vdW": 0.03, "RPBE": 0.02}]}]}